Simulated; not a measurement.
{"formula": "RbNbH2Cl8", "space_group": "P-1", "property": "band gap", "method": {"name": "HSE06, without phonons or spin–orbit coupling, but for the values that name the coupling", "program": "dft", "known_error": "We have no test on such crystals, and in our tests on other compounds of early transition metals HSE06 was usually wider than the measured gap, mostly an edge of absorption, by 0.4 to 1.0 eV."}, "notes": ["HSE06's band edges were sought on its k-mesh, at points where the ground state's bands lie at or near their edges, and where its own levels pointed to a narrower gap. So a place that symmetry doesn't fix is usually taken from those bands, and is only rough.", "Coordinates of k are in the reciprocal axes of the conventional cell."], "caution": "The crystal's structure or ground state is in some doubt; see the notes after the results.", "values": {"band_gap_eV": 3.41, "gap_type": "indirect", "valence_top_at": "near k = (0.14, 0.05, 0.44)", "conduction_bottom_at": "zone-boundary point k = (0.5, 0.5, 0.5)", "least_direct_gap_eV": 3.47, "least_direct_gap_at": "zone-boundary point k = (0.5, 0.5, 0.5)", "band_gap_with_spin_orbit_eV": 3.4}, "structure": {"cell": {"a": 6.168, "b": 6.567, "c": 8.088, "alpha": 75.25, "beta": 77.8, "gamma": 85.82}, "sites": [["Rb", "1a", 0, 0, 0], ["Nb", "1g", 0, 0.5, 0.5], ["H", "2i", 0.43, 0.2905, 0.1891], ["Cl", "2i", 0.0569, 0.5261, 0.7748], ["Cl", "2i", 0.1799, 0.8231, 0.3684], ["Cl", "2i", 0.3427, 0.314, 0.4582], ["Cl", "2i", 0.4863, 0.2331, 0.0423]], "relaxed_in": "r²SCAN+rVV10", "starting_structure": "a calculated one from the Alexandria database"}, "ground_state": {"method": "r²SCAN+rVV10", "program": "dft", "energy_above_hull_meV_per_atom": 27, "band_gap_eV": 2.56, "magnetic_order": "none"}, "notes_on_the_results": {"notes": ["The gap with spin–orbit coupling is HSE06's, less the 0.01 eV that the coupling takes from the gap in r²SCAN on this structure.", "The remaining notes are on the crystal's structure and ground state.", "The crystal's strongest bonds, judged by their lengths, formed layers before its relaxation, and now form a three-dimensional network."]}, "run_times": {"this_property": ["HSE06 single point with band energies (12 atoms, 32 k-points, bands at 8 k-points): 9 s on 16 vCPUs (AMD EPYC).", "r²SCAN single point (12 atoms, 32 k-points): 5 s on 4 vCPUs (AMD EPYC).", "r²SCAN single point (12 atoms, 120 k-points): 15 s on 16 vCPUs (Intel Xeon).", "r²SCAN single point with band energies, 3 runs (12 atoms, 32 k-points): from 5 s (bands at 75 k-points) to 11 s (bands at 106 k-points) on 16 vCPUs (AMD EPYC), summing to 23 s.", "r²SCAN+SOC single point with band energies (12 atoms, 32 k-points, with a search for the band edges over many further k-points): 9 s on 16 vCPUs (AMD EPYC).", "Together these used 15 vCPU-minutes.", "Of these, the runs added for a study of the band edges with spin–orbit coupling (methods run: r²SCAN, r²SCAN+SOC) used 13 vCPU-minutes.", "A calculation may also rest on runs that weren't added for it."]}}